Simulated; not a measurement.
{"formula": "Rb2PrUS4", "space_group": "P2/m", "property": "relaxed structure and formation energy", "method": {"name": "r²SCAN+rVV10", "program": "our DFT code", "known_error": "On compounds of Pa to Cm in our tests, with or without rVV10, it missed over 50 measured formation enthalpies by 0.07 to 0.08 eV per atom and 147 volumes by 2.2% on average. Its competing phases and elements may have used any of our builds. Put on one zero, their energies agreed within 0.13 meV per atom in nine of ten, but about one magnetic run in fifty ended in another state."}, "notes": ["A learned potential took the relaxation's first steps, and DFT finished it. No distortion of lower symmetry was looked for, except any that an order of spins or orbitals brings, so the crystal may be unstable against one.", "The hull is built from a list of measured and predicted phases of these elements, in the same method. Most of those were relaxed by a learned potential and then loosely by DFT, which in a few left the potential's cell as it was.", "A label such as Rb1 counts that element's sites, in the structure's order.", "The formation energy is relative to bcc Rb, double hcp Pr, α-U and orthorhombic S₈.", "Our list of phases has no other structure of this formula, so none was compared.", "Pr is calculated as trivalent, with its 4f electrons held in the core, so their moment and levels are left out. Its PAW file is pslibrary's, regenerated with an added f projector that was set by agreement with VASP.", "Holding 4f in the core leaves false steps in formation energy from one lanthanide to the next. The energy above the hull mostly cancels these steps. A frozen 4f shell overstates the lanthanides' contraction.", "A partly filled 5f shell has several states in r²SCAN, and a calculation can end in one that is up to 0.1 eV per atom above the lowest, with another gap and another ranking of the magnetic orders.", "The moments on uranium are the spins alone, without the orbital moment, which opposes the spin and is usually as large or larger. The real moments on uranium, and their order, may be quite different, or they may vanish.", "Uranium has no stable isotope, so this crystal is radioactive.", "r²SCAN+rVV10 can give a metal moments that are too large, or that the real one lacks, and can choose the wrong order."], "caution": "Some of these results are doubtful; see the notes after them.", "values": {"formation_energy_eV_per_atom": -1.937, "energy_above_hull_meV_per_atom": 0, "band_gap_eV": 0.0, "states_at_fermi_level_per_eV_per_atom": 0.06, "unenhanced_sommerfeld_coefficient_mJ_per_K2_per_mol_of_atoms": 0.14, "density_g_per_cm3": 4.84, "volume_Å3_per_atom": 29.07, "magnetic_order_without_4f_moments": "ferromagnetic", "kind_of_order_is_decided_in_this_method": false, "net_moment_without_4f_moments_μB_per_formula_unit": 3.0, "dimensions_of_bonding": 3, "is_polar": false, "nearest_neighbours_Å": {"U–S": 2.84, "Pr–S": 2.88, "Rb–S": 3.31}, "neighbours": {"Rb1": "6 S at 3.35 Å [RbS₆ octahedron, angles 78 to 102°]", "Rb2": "6 S (4 at 3.31 and 2 at 3.32 Å) [RbS₆ octahedron, angles 77 to 103°]", "Pr": "6 S (4 at 2.88 and 2 at 2.89 Å) [PrS₆ octahedron, angles 85 to 95°]", "U": "6 S at 2.84 Å [US₆ octahedron, angles 85 to 95°]", "S1": "1 U at 2.84 Å, 2 Pr at 2.88 Å and 3 Rb (2 at 3.31 and 1 at 3.35 Å)", "S2": "2 U at 2.84 Å, 1 Pr at 2.89 Å and 3 Rb (1 at 3.32 and 2 at 3.35 Å)"}, "lowest_mixture_of_other_formulas": [{"formula": "RbPrS2", "space_group": "R-3m", "share_of_atoms": 0.5, "formation_energy_eV_per_atom": -2.118, "structure_is_from": "the Materials Project"}, {"formula": "RbUS2", "space_group": "R-3m", "share_of_atoms": 0.5, "formation_energy_eV_per_atom": -1.752, "structure_is_from": "Alexandria"}], "energy_above_that_mixture_meV_per_atom": -2}, "structure": {"cell": {"a": 7.262, "b": 4.198, "c": 8.005, "beta": 107.68}, "sites": [["Rb", "1a", 0, 0, 0], ["Rb", "1e", 0.5, 0.5, 0], ["Pr", "1f", 0, 0.5, 0.5], ["U", "1g", 0.5, 0, 0.5], ["S", "2m", 0.2383, 0, 0.7014], ["S", "2n", 0.2722, 0.5, 0.3016]], "relaxed_in": "r²SCAN+rVV10", "before_relaxation": {"source": "a calculated one from the Alexandria database", "space_group": "P2/m", "cell": {"a": 7.231, "b": 4.177, "c": 8.097, "beta": 107.34}, "sites": [["Rb", "1a", 0, 0, 0], ["Rb", "1e", 0.5, 0.5, 0], ["Pr", "1f", 0, 0.5, 0.5], ["U", "1g", 0.5, 0, 0.5], ["S", "2m", 0.2426, 0, 0.6986], ["S", "2n", 0.2786, 0.5, 0.3063]]}}, "notes_on_the_results": {"notes": ["The states at the Fermi level are averaged over about 0.1 eV. Its bands overlap so little that this average may be what gives it most of them, so they and the Sommerfeld coefficient are only rough.", "Through its 6 S, Pr shares edges with 2 Pr and 4 U. Through its 6 S, U shares edges with 4 Pr and 2 U. That count leaves out Rb.", "The magnetic order is undecided, since the lowest states are too close to rank with confidence.", "It has no gap, as the valence and conduction bands overlap, by at least 0.03 eV. r²SCAN puts the filled 5f levels of uranium too high and the empty ones too low, which can close a gap, and then makes its magnetic order unreliable.", "A further run with spin–orbit coupling gave no result, since in it the electrons did not reach self-consistency.", "Its bands, in r²SCAN+rVV10, touch or overlap only slightly, and that functional can close a real gap."]}, "run_times": {"relaxation_and_ground_state": ["The learned potential PET-OMat, first guess at the structure, which DFT may not use (8 atoms): 9 s on 4 vCPUs (AMD EPYC).", "Our DFT code, r²SCAN+rVV10 single point (8 atoms, 48 k-points, spin-polarised): 99 s on 4 vCPUs (AMD EPYC).", "Our DFT code, r²SCAN+rVV10 single point, 19 runs (spin-polarised): from 43 s (16 atoms, 100 k-points, light settings) to 5.8 min (32 atoms, 60 k-points, light settings) on 16 vCPUs, summing to 39 min.", "Our DFT code, r²SCAN+rVV10 single point (32 atoms, 96 k-points, spin-polarised): 9.8 min on 32 vCPUs (AMD EPYC).", "Our DFT code, r²SCAN+rVV10 relaxation (8 atoms, 168 k-points, spin-polarised, 6 steps): 3.3 min on 16 vCPUs (Intel Xeon).", "Our DFT code, r²SCAN+rVV10 single point (8 atoms, 200 k-points, light settings): 7 s on 4 vCPUs (AMD EPYC).", "Our DFT code, r²SCAN+rVV10 single point, with its SCF unconverged, 2 runs (spin-polarised): 2.2 min (16 atoms, 120 k-points, light settings) and 15 min (32 atoms, 96 k-points) on 16 vCPUs (Intel Xeon).", "Our DFT code, r²SCAN+rVV10 single point with band energies, 3 runs (8 atoms, 384 k-points, spin-polarised): from 1.7 min (bands at 9 k-points) to 4.8 min (bands at 276 k-points) on 16 vCPUs, summing to 10 min."]}}